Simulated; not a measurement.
{"series": "Core levels after adsorption of the methylaluminium chlorides on bare Si(100), with buckled dimers (p(2×2))", "what_changes": "the number of Cl", "about": "These values are gathered from the members' own records, and the series may have further members that aren't given here. A pair of members is compared in the methods that have both. The methods disagree on it if two put it in opposite orders, each by more than any stated margin, and it's otherwise too close to tell if one is within that margin. Signs are counted likewise. A percentage is null where the mean size is within the margin. Agreement between methods doesn't show that they're right.", "quantities": [{"quantity": "Al 2p3/2 binding energy from the clean face's vacuum level, in eV", "methods_and_checks": ["Plane-wave PAW DFT in VASP 6.6.1, as the difference of total energies with and without a core hole, corrected on a surface for the hole's periodic images. Each functional takes the same structure, which r²SCAN+rVV10 in our DFT code relaxed, mostly from a learned potential's proposal. Each element's binding energies are tied to one measured line, so the functionals' agreement on their size shows little, and it's their changes between members that test them. The runs have a frozen core, and on our test molecules r²SCAN's 2p shifts of Al, Si, P and S were on average 6 to 7% larger than all-electron PySCF's, by up to 0.6 eV, and some metals' were off by as large a share or more. A small shift whose initial- and final-state parts nearly cancel can be off by a larger one. A member with unlike atoms of an element gives the sort that its note names. Unless the quantity names an element, that atom can be of another element from one member to the next, as the one that binds comes first. Outside metals each face has its own zero, its vacuum level, so a change of binding energy between faces includes that of their potentials, and spectra wouldn't show it as it stands. Members can differ in their site and coverage, and their own records have the known errors."], "members": [{"member": "AlMe2Cl", "note": "2p3/2 of Al in AlMe2Cl, bonded to 2 C and Cl, and to Si of the surface; its own record has a doubt; its sort is unchecked against measurements", "r²SCAN": 77.99, "HSE06": 77.93, "PBEsol": 77.91}, {"member": "AlMeCl2", "note": "2p3/2 of Al in AlMeCl2, bonded to C and 2 Cl, and to Si of the surface; its sort is unchecked against measurements", "r²SCAN": 79.39, "HSE06": 79.35, "PBEsol": 79.2}, {"member": "AlCl3", "note": "2p3/2 of Al in AlCl3, bonded to 3 Cl, and to Si of the surface; its sort is unchecked against measurements", "r²SCAN": 79.99, "HSE06": 79.96, "PBEsol": 79.72}], "agreement": {"margin": 0.1, "all methods": {"on_each_member's_sign": {"agree": 3, "disagree": 0}, "on_each_pair's_order": {"agree": 3, "disagree": 0}}, "HSE06 against r²SCAN": {"on_each_member's_sign": {"agree": 3, "disagree": 0}, "on_each_pair's_order": {"agree": 3, "disagree": 0}, "mean_difference": -0.0433, "mean_absolute_difference_as_percent_of_the_mean_size": 0.1, "mean_absolute_difference_in_changes_between_members_as_percent_of_their_mean_size": 1.5}, "PBEsol against r²SCAN": {"on_each_member's_sign": {"agree": 3, "disagree": 0}, "on_each_pair's_order": {"agree": 3, "disagree": 0}, "mean_difference": -0.18, "mean_absolute_difference_as_percent_of_the_mean_size": 0.2, "mean_absolute_difference_in_changes_between_members_as_percent_of_their_mean_size": 9.5}}}, {"quantity": "shift of the named atom's line from the free molecule's, in eV", "methods_and_checks": ["Plane-wave PAW DFT in VASP 6.6.1, as the difference of total energies with and without a core hole, corrected on a surface for the hole's periodic images. Each functional takes the same structure, which r²SCAN+rVV10 in our DFT code relaxed, mostly from a learned potential's proposal. Each element's binding energies are tied to one measured line, so the functionals' agreement on their size shows little, and it's their changes between members that test them. The runs have a frozen core, and on our test molecules r²SCAN's 2p shifts of Al, Si, P and S were on average 6 to 7% larger than all-electron PySCF's, by up to 0.6 eV, and some metals' were off by as large a share or more. A small shift whose initial- and final-state parts nearly cancel can be off by a larger one. A member with unlike atoms of an element gives the sort that its note names. Unless the quantity names an element, that atom can be of another element from one member to the next, as the one that binds comes first. Outside metals each face has its own zero, its vacuum level, so a change of binding energy between faces includes that of their potentials, and spectra wouldn't show it as it stands. Members can differ in their site and coverage, and their own records have the known errors."], "members": [{"member": "AlMe2Cl", "note": "2p3/2 of Al in AlMe2Cl, bonded to 2 C and Cl, and to Si of the surface; counted from free AlMe2Cl's Al bonded to 2 C and Cl; its own record has a doubt; its sort is unchecked against measurements", "r²SCAN": -2.47, "HSE06": -2.5, "PBEsol": -2.46}, {"member": "AlMeCl2", "note": "2p3/2 of Al in AlMeCl2, bonded to C and 2 Cl, and to Si of the surface; counted from free AlMeCl2's Al bonded to C and 2 Cl; its sort is unchecked against measurements", "r²SCAN": -2.15, "HSE06": -2.18, "PBEsol": -2.19}, {"member": "AlCl3", "note": "2p3/2 of Al in AlCl3, bonded to 3 Cl, and to Si of the surface; counted from free AlCl3's Al bonded to 3 Cl; its sort is unchecked against measurements", "r²SCAN": -2.65, "HSE06": -2.68, "PBEsol": -2.69}], "agreement": {"margin": 0.1, "all methods": {"on_each_member's_sign": {"agree": 3, "disagree": 0}, "on_each_pair's_order": {"agree": 3, "disagree": 0}}, "HSE06 against r²SCAN": {"on_each_member's_sign": {"agree": 3, "disagree": 0}, "on_each_pair's_order": {"agree": 3, "disagree": 0}, "mean_difference": -0.03, "mean_absolute_difference_as_percent_of_the_mean_size": 1.2, "mean_absolute_difference_in_changes_between_members_as_percent_of_their_mean_size": 0.0}, "PBEsol against r²SCAN": {"on_each_member's_sign": {"agree": 3, "disagree": 0}, "on_each_pair's_order": {"agree": 3, "disagree": 0}, "mean_difference": -0.0233, "mean_absolute_difference_as_percent_of_the_mean_size": 1.2, "mean_absolute_difference_in_changes_between_members_as_percent_of_their_mean_size": 10.0}}}, {"quantity": "Cl 2p3/2 binding energy from the clean face's vacuum level, in eV", "methods_and_checks": ["Plane-wave PAW DFT in VASP 6.6.1, as the difference of total energies with and without a core hole, corrected on a surface for the hole's periodic images. Each functional takes the same structure, which r²SCAN+rVV10 in our DFT code relaxed, mostly from a learned potential's proposal. Each element's binding energies are tied to one measured line, so the functionals' agreement on their size shows little, and it's their changes between members that test them. The runs have a frozen core, and on our test molecules r²SCAN's 2p shifts of Al, Si, P and S were on average 6 to 7% larger than all-electron PySCF's, by up to 0.6 eV, and some metals' were off by as large a share or more. A small shift whose initial- and final-state parts nearly cancel can be off by a larger one. A member with unlike atoms of an element gives the sort that its note names. Unless the quantity names an element, that atom can be of another element from one member to the next, as the one that binds comes first. Outside metals each face has its own zero, its vacuum level, so a change of binding energy between faces includes that of their potentials, and spectra wouldn't show it as it stands. Members can differ in their site and coverage, and their own records have the known errors."], "members": [{"member": "AlMe2Cl", "note": "2p3/2 of Cl in AlMe2Cl, bonded to Al, and to Si of the surface; its own record has a doubt; its sort is unchecked against measurements", "r²SCAN": 204.6, "HSE06": 204.54, "PBEsol": 204.52}, {"member": "AlMeCl2", "note": "2p3/2 of Cl in AlMeCl2, bonded to Al, and to Si of the surface; its sort is unchecked against measurements", "r²SCAN": 204.87, "HSE06": 204.81, "PBEsol": 204.75}, {"member": "AlCl3", "note": "2p3/2 of Cl in AlCl3, bonded to Al, and to Si of the surface; its sort is unchecked against measurements", "r²SCAN": 204.88, "HSE06": 204.82, "PBEsol": 204.76}], "agreement": {"margin": 0.1, "all methods": {"on_each_member's_sign": {"agree": 3, "disagree": 0}, "on_each_pair's_order": {"agree": 2, "disagree": 0, "too_close_to_tell": 1}}, "HSE06 against r²SCAN": {"on_each_member's_sign": {"agree": 3, "disagree": 0}, "on_each_pair's_order": {"agree": 2, "disagree": 0, "too_close_to_tell": 1}, "mean_difference": -0.06, "mean_absolute_difference_as_percent_of_the_mean_size": 0.0, "mean_absolute_difference_in_changes_between_members_as_percent_of_their_mean_size": 0.0}, "PBEsol against r²SCAN": {"on_each_member's_sign": {"agree": 3, "disagree": 0}, "on_each_pair's_order": {"agree": 2, "disagree": 0, "too_close_to_tell": 1}, "mean_difference": -0.107, "mean_absolute_difference_as_percent_of_the_mean_size": 0.1, "mean_absolute_difference_in_changes_between_members_as_percent_of_their_mean_size": 14.3}}}, {"quantity": "C 1s binding energy from the clean face's vacuum level, in eV", "methods_and_checks": ["Plane-wave PAW DFT in VASP 6.6.1, as the difference of total energies with and without a core hole, corrected on a surface for the hole's periodic images. Each functional takes the same structure, which r²SCAN+rVV10 in our DFT code relaxed, mostly from a learned potential's proposal. Each element's binding energies are tied to one measured line, so the functionals' agreement on their size shows little, and it's their changes between members that test them. The runs have a frozen core, and on our test molecules r²SCAN's 2p shifts of Al, Si, P and S were on average 6 to 7% larger than all-electron PySCF's, by up to 0.6 eV, and some metals' were off by as large a share or more. A small shift whose initial- and final-state parts nearly cancel can be off by a larger one. A member with unlike atoms of an element gives the sort that its note names. Unless the quantity names an element, that atom can be of another element from one member to the next, as the one that binds comes first. Outside metals each face has its own zero, its vacuum level, so a change of binding energy between faces includes that of their potentials, and spectra wouldn't show it as it stands. Members can differ in their site and coverage, and their own records have the known errors."], "members": [{"member": "AlMe2Cl", "note": "1s of C in AlMe2Cl, bonded to 3 H and Al; its own record has a doubt; its sort is unchecked against measurements", "r²SCAN": 288.25, "HSE06": 288.25, "PBEsol": 288.31}, {"member": "AlMeCl2", "note": "1s of C in AlMeCl2, bonded to 3 H and Al; its sort is unchecked against measurements", "r²SCAN": 289.08, "HSE06": 289.09, "PBEsol": 289.12}], "agreement": {"margin": 0.1, "all methods": {"on_each_member's_sign": {"agree": 2, "disagree": 0}, "on_each_pair's_order": {"agree": 1, "disagree": 0}}, "HSE06 against r²SCAN": {"on_each_member's_sign": {"agree": 2, "disagree": 0}, "on_each_pair's_order": {"agree": 1, "disagree": 0}, "mean_difference": 0.005, "mean_absolute_difference_as_percent_of_the_mean_size": 0.0, "mean_absolute_difference_in_changes_between_members_as_percent_of_their_mean_size": 1.2}, "PBEsol against r²SCAN": {"on_each_member's_sign": {"agree": 2, "disagree": 0}, "on_each_pair's_order": {"agree": 1, "disagree": 0}, "mean_difference": 0.05, "mean_absolute_difference_as_percent_of_the_mean_size": 0.0, "mean_absolute_difference_in_changes_between_members_as_percent_of_their_mean_size": 2.4}}}, {"quantity": "shift from the substrate's own line, of a surface atom that the species has changed, in eV", "methods_and_checks": ["Plane-wave PAW DFT in VASP 6.6.1, as the difference of total energies with and without a core hole, corrected on a surface for the hole's periodic images. Each functional takes the same structure, which r²SCAN+rVV10 in our DFT code relaxed, mostly from a learned potential's proposal. Each element's binding energies are tied to one measured line, so the functionals' agreement on their size shows little, and it's their changes between members that test them. The runs have a frozen core, and on our test molecules r²SCAN's 2p shifts of Al, Si, P and S were on average 6 to 7% larger than all-electron PySCF's, by up to 0.6 eV, and some metals' were off by as large a share or more. A small shift whose initial- and final-state parts nearly cancel can be off by a larger one. A member with unlike atoms of an element gives the sort that its note names. Unless the quantity names an element, that atom can be of another element from one member to the next, as the one that binds comes first. Outside metals each face has its own zero, its vacuum level, so a change of binding energy between faces includes that of their potentials, and spectra wouldn't show it as it stands. Members can differ in their site and coverage, and their own records have the known errors."], "members": [{"member": "AlMe2Cl", "note": "2p3/2 of surface Si bonded to 3 Si, and to Cl of the species; its own record has a doubt; its sort is unchecked against measurements", "r²SCAN": 0.83, "HSE06": 0.85, "PBEsol": 0.75}, {"member": "AlMeCl2", "note": "2p3/2 of surface Si bonded to 3 Si, and to Cl of the species; its sort is unchecked against measurements", "r²SCAN": 0.85, "HSE06": 0.94, "PBEsol": 0.77}, {"member": "AlCl3", "note": "2p3/2 of surface Si bonded to 3 Si, and to Cl of the species; its sort is unchecked against measurements", "r²SCAN": 0.86, "HSE06": 0.94, "PBEsol": 0.78}], "agreement": {"margin": 0.1, "all methods": {"on_each_member's_sign": {"agree": 3, "disagree": 0}, "on_each_pair's_order": {"agree": 0, "disagree": 0, "too_close_to_tell": 3}}, "HSE06 against r²SCAN": {"on_each_member's_sign": {"agree": 3, "disagree": 0}, "on_each_pair's_order": {"agree": 0, "disagree": 0, "too_close_to_tell": 3}, "mean_difference": 0.0633, "mean_absolute_difference_as_percent_of_the_mean_size": 7.5, "mean_absolute_difference_in_changes_between_members_as_percent_of_their_mean_size": null}, "PBEsol against r²SCAN": {"on_each_member's_sign": {"agree": 3, "disagree": 0}, "on_each_pair's_order": {"agree": 0, "disagree": 0, "too_close_to_tell": 3}, "mean_difference": -0.08, "mean_absolute_difference_as_percent_of_the_mean_size": 9.4, "mean_absolute_difference_in_changes_between_members_as_percent_of_their_mean_size": null}}}]}